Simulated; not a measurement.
{"formula": "Ag4OF", "space_group": "P2/m", "property": "Bader charges", "method": {"name": "r²SCAN, with Bader's analysis of the density", "program": "our DFT code", "known_error": "In our tests on over 100 crystals, our DFT code's and VASP's mean charges of an element differed by 0.01 e in the median, and by about 0.3 e at most, in perchlorates, where our DFT code's match a calculation with all the electrons."}, "notes": ["A Bader charge is not an oxidation state: in a salt it's usually smaller, and in an alloy it also counts how the atoms share the space.", "Our own script averages the atoms' charges, and gives any maximum of the density on a bond between two like atoms of a non-metal or metalloid to those atoms.", "Electrons between the atoms, as in an electride, count as an atom's unless the density has a maximum there.", "The remaining notes are on the crystal's structure and ground state.", "Without a U, r²SCAN can turn an insulating oxide or halide with moments into a metal."], "caution": "The crystal's structure or ground state is in some doubt; see the notes after the results.", "values": {"mean_charges_e": {"Ag": 0.43, "O": -0.99, "F": -0.75}, "mean_basin_volumes_Å3": {"Ag": 16.4, "O": 11.2, "F": 10.4}}, "structure": {"cell": {"a": 5.318, "b": 3.032, "c": 5.678, "beta": 108.11}, "sites": [["Ag", "2m", 0.2261, 0, 0.7017], ["Ag", "2n", 0.2539, 0.5, 0.2903], ["O", "1a", 0, 0, 0], ["F", "1e", 0.5, 0.5, 0]], "relaxed_in": "r²SCAN", "starting_structure": "a calculated one from the Alexandria database"}, "ground_state": {"method": "r²SCAN", "program": "our DFT code", "energy_above_hull_meV_per_atom": 61, "magnetic_order": "ferromagnetic", "kind_of_order_is_decided_in_this_method": false}, "notes_on_the_results": {"notes": ["The remaining notes are on the crystal's structure and ground state.", "The magnetic order is undecided, since a rougher run with opposed spins, which are slight within the atomic spheres, ended near or below parallel spins and wasn't followed up. DFT often gives a metal weak moments that the real one lacks, so this one's may not be real."]}, "run_times": {"this_property": ["Our DFT code, r²SCAN single point with Bader charges (6 atoms, 1,008 k-points, spin-polarised): 47 s on 16 vCPUs (Intel Xeon)."]}}